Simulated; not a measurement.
{"formula": "PtIn2", "space_group": "Fm-3m", "property": "orbital make-up of the electronic states", "method": {"name": "r²SCAN, with Löwdin's projections of the states", "program": "our DFT code", "known_error": "In our tests on 61 crystals, our DFT code and VASP agreed within 0.05 eV on a centre and 1 point on a share nine times in ten, but another choice of orbitals often changes a share by 10 to 60% of itself, and typically moves a centre by 0.1 eV, or by 0.3 for an early metal's d and 0.7 for a metal's p."}, "notes": ["Our DFT code projects the states on free atoms' orbitals, made orthogonal by Löwdin's method, and our own script averages over energy, so counts and shares are approximate.", "A shell's centre is the mean energy of the middle 80% of its filled states, over all its element's atoms, and its marks are the means around their 10% and 90% points. Its count includes its share of the bonds, so a formally empty shell has one too.", "Energies are from the Fermi level, and states are counted down to −12 eV, or −17 for In 5s and In 5p. A shell may have gaps between its marks, so its centre is a mean and needn't be a level. Weight in a distant band can pull a mark far out, and the centre too.", "Densities of states are of both spins, and are converged to about 5%, except beside narrow peaks and in dips. Those at the Fermi level are averaged over about 0.1 eV, so beside a steep edge they take in its tail.", "The rest of the states lies in shells that aren't named, such as most elements' outer s, or in no orbital, as between the atoms. Most metals' empty p shells aren't projected on, so their neighbours' counts and shares take in part of that weight.", "These states are calculated without spin–orbit coupling, which would split In 5p and Pt 5d."], "values": {"filled_shells": {"Pt 5d": {"electrons_per_atom": 9.0, "centre_eV": -3.49, "lower_mark_eV": -5.0, "upper_mark_eV": -2.2}, "In 5s": {"electrons_per_atom": 1.1, "centre_eV": -5.92, "lower_mark_eV": -8.8, "upper_mark_eV": -1.6}, "In 5p": {"electrons_per_atom": 1.9, "centre_eV": -3.6, "lower_mark_eV": -7.7, "upper_mark_eV": -0.5}}, "states_at_the_fermi_level_per_eV_per_atom": 0.37, "mean_states_per_eV_per_atom_in_ranges_from_the_fermi_level": {"−1.5 to 0 eV": 0.4, "−0.3 to 0 eV": 0.38, "0 to 0.3 eV": 0.36, "0 to 1.5 eV": 0.32}, "shares_at_the_fermi_level_percent": {"In 5p": 62, "Pt 5d": 19, "In 5s": 12, "the rest": 7}, "states_at_the_fermi_level_per_eV_per_atom_of_its_element": {"Pt 5d": 0.21, "In 5s": 0.065, "In 5p": 0.34}}, "structure": {"cell": {"a": 6.404}, "sites": [["Pt", "4a", 0, 0, 0], ["In", "8c", 0.25, 0.25, 0.25]], "relaxed_in": "r²SCAN", "starting_structure": "a measured one from the Crystallography Open Database"}, "ground_state": {"method": "r²SCAN", "program": "our DFT code", "energy_above_hull_meV_per_atom": 0, "magnetic_order": "none"}, "notes_on_the_results": {"notes": ["Within 1.5 eV of the Fermi level the density of states, per eV and atom and averaged over about 0.1 eV, is highest (0.44) at −0.95 eV. Within 1.5 eV of the Fermi level it is lowest (0.22) at the upper end of that range."]}, "run_times": {"this_property": ["Our DFT code, r²SCAN single point with density of states (3 atoms, 10×10×10 k-mesh, 18×18×18 k-mesh for the density of states): 7 s on 4 vCPUs (AMD EPYC)."]}}